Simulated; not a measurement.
{"fragment": "CH2CH", "formula": "C2H3", "face": "HfSi(210)", "about": "Part of a network of reactions for the thermal atomic layer deposition of HfSi on itself. The slab was cut from the crystal at rev-vdW-DF2's lattice (a = 6.878, b = 3.778, c = 5.234 Å), and is 6.0 Å thick, with its lowest 42% of atoms held and Si outermost. In rev-vdW-DF2 it had the lowest surface energy of 39 endings of 9 low-index faces that aren't polar, each in its smallest cell, at chemical potentials midway between those of the film's equilibria with its two neighbouring solids. In rev-vdW-DF2's tests of this slab with Cl, CO and an adatom, a finer k-mesh than the energies' moved an energy of adsorption by up to 0.004 eV (0.2%), a wider cell (where the site was the same) by 0.009 eV (0.5%), and more held layers by 0.07 eV (4.1%), where the percentages are of those energies' mean size.", "method": "Plane-wave PAW DFT. rev-vdW-DF2 made the structures and vibrations, from starts that learned potentials proposed, and r²SCAN+rVV10, optB88-vdW and RPBE are single points on those structures. optB88-vdW is close kin to rev-vdW-DF2, so their agreement shows little, and RPBE has no dispersion, so it binds large fragments too weakly. A star marks what is adsorbed. Each fragment is alone in its cell on a clean face, where a film that grows is crowded and rough. Energies are electronic, with no zero-point energy unless they say so. The slab is Hf24Si24, with its lowest 20 atoms held, in a cell of 1.07 nm² by 22.5 Å, with a dipole correction. Its k-mesh is 2×2 shifted for structures and 3×3 for energies, which are extrapolated from a Gaussian smearing of 0.2 eV. Each energy had a search for lower electronic states. rev-vdW-DF2's also tested for a magnet, and the other methods have spin only where it found one. Free molecules and solids were relaxed in rev-vdW-DF2 too, in cells and meshes of their own, and each method has one cutoff for them and the slab. Atoms count as bonded within 1.22 times the sum of their covalent radii plus 0.1 Å, and hollows of different stacking aren't told apart. Wavenumbers are with the slab held still, so by the reduced mass the stretch of a bond to one of its atoms is too low, by up to about half where that atom is much the lighter.", "search": "The learned potential PET-MAD relaxed 40 starts, which were made by docking it at random sites. It then tried 16 changes to the lowest. Another learned potential relaxed 96 more starts. DFT relaxed 5 of the proposed structures.", "known_errors": ["Against 9 binding energies of H, O and small molecules on Ru, Rh and Ir, derived from measurements, the mean absolute error was 0.33 eV (29% of the mean size) in rev-vdW-DF2, 0.49 (43%) in r²SCAN+rVV10, 0.33 (29%) in optB88-vdW and 0.29 (25%) in RPBE. In rev-vdW-DF2, all of them were too strong. RPBE's error is mostly that of NH₃ and two alkanes, which it binds too weakly or not at all. In rev-vdW-DF2, 7 differences between them of over 0.2 eV (0.61 on average) were 25% off, and 100% had the right sign. So rev-vdW-DF2 missed our pass mark (0.2 eV and 25%, with differences under 50% off and 85% right in sign). Trends between faces are barely tested. No measured case had a halogen, a precursor or a large ligand, or was on Mo or a compound.", "A random 75 early fragments were searched again, about three times as hard and from another seed. In rev-vdW-DF2 that found a state over 0.1 eV lower (3% of a mean formation energy) in 6 of them, by at most 0.8 eV. The larger ones among them had had about 50 to 65 starts on PET-MAD, where later ones have 112."], "formation_energy_eV": {"reaction": "2 CH4(g) → CH2CH* + 2.5 H2(g)", "rev-vdW-DF2": 1.62, "r²SCAN+rVV10": 1.82, "optB88-vdW": 1.62, "RPBE": 2.41, "range": "0.79 eV, 42% of their mean size (0.20 eV without RPBE)", "signs": "agree"}, "in_rev-vdW-DF2": {"bonded": "C to 2 Hf and 1 Si; H to 1 Hf; C to 1 Hf", "bonds_to_the_slab_Å": {"C1–Si(s)": [1.9], "C1–Hf(s)": [2.39, 2.4], "H2–Hf(s)": [2.18], "C3–Hf(s)": [2.34]}, "own_bonds_Å": {"C1–H2": 1.14, "C1–C3": 1.45, "C3–H4": 1.09, "C3–H5": 1.1}, "bader_charge_e": -1.35, "bader_charges_e": {"C1": -1.08, "H2": -0.03, "C3": -0.29, "H4": 0.03, "H5": 0.02}, "work_function_eV": {"clean": 4.4, "with_it": 4.37}, "d_band_centre_of_the_bonded_atoms_when_clean_eV": 1.42, "largest_move_of_a_slab_atom_Å": 0.18, "wavenumbers_cm-1": "175 251 289 390 515 535 659 766 988 1154 1205 1399 2566 2987 3060", "poses_and_their_eV_above_it_on_the_structures_mesh": [["C to 2 Hf and 1 Si; H to 1 Hf; C to 1 Hf", 0.0], ["C to 2 Hf and 1 Si; H to 1 Hf; C to 1 Hf", 0.14], ["C to 2 Hf and 1 Si; H to 1 Hf; C to 1 Hf", 0.2], ["C to 2 Hf and 1 Si; C to 2 Hf", 0.34], ["C to 1 Hf and 1 Si; C to 2 Hf; H to 1 Hf", 0.34]], "structure_Å": "C1 0.00 0.00 1.01; H2 0.79 -0.76 1.30; C3 -1.17 0.05 1.85; H4 -1.44 0.98 2.36; H5 -1.44 -0.85 2.41; Hf(s) 0.98 -1.20 -0.82; Hf(s) -1.97 0.10 -0.35; Si(s) 0.38 1.59 0.04"}, "run_times": ["a search for a fragment's poses with the learned potential PET-MAD (53 atoms): 84 s on 16 vCPUs (AMD EPYC).", "relaxations with a learned potential, and not DFT (53 atoms): 12 s on one shared H100.", "rev-vdW-DF2 relaxation of a slab, 6 runs (48 to 53 atoms): 56 to 248 s each on 16 vCPUs (AMD EPYC, Intel Xeon).", "rev-vdW-DF2 single point on a slab, with a search for lower electronic states, 3 runs (48 to 53 atoms): 25 to 425 s each on 16 vCPUs (AMD EPYC, Intel Xeon).", "r²SCAN+rVV10 single point on a slab, with a search for lower electronic states, 2 runs (48 to 53 atoms): 90 to 215 s each on 16 vCPUs (AMD EPYC, Intel Xeon).", "optB88-vdW single point on a slab, with a search for lower electronic states, 2 runs (48 to 53 atoms): 50 to 101 s each on 16 vCPUs (AMD EPYC, Intel Xeon).", "RPBE single point on a slab, with a search for lower electronic states, 2 runs (48 to 53 atoms): 24 to 37 s each on 16 vCPUs (AMD EPYC).", "rev-vdW-DF2 force constants of an adsorbate by finite differences in the DFT code (53 atoms): 339 s on 16 vCPUs (AMD EPYC)."]}